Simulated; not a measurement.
{"formula": "LiYF4", "space_group": "I4_1/a", "property": "sound speeds, the Debye temperature, and rough estimates of the thermal conductivity", "method": {"name": "Christoffel's equation for sound, starting from the crystal as relaxed in rev-vdW-DF2", "program": "VASP 6.6.1", "run_in": "rev-vdW-DF2", "by_quantity": ["Debye temperature, longitudinal speed of sound, transverse speed of sound: rev-vdW-DF2, from the elastic constants"], "in_general": "The elastic constants, from strained cells in the ground state's own method, give the speeds and the Debye temperature. Cahill's model gives the conductivity of a glass, and Slack's formula a rough one for the crystal, with no scattering calculated and the anharmonicity guessed from Poisson's ratio. In our test on 51 measured crystals, with r²SCAN's elastic constants, Slack's was typically off by a factor of 2.6, either way. The ground state's own program gives the stresses. Our own scripts fit the elastic constants to them, and apply the published formulas."}, "values": {"longitudinal_sound_speed_of_a_polycrystal_in_km/s": 5.66, "shear_sound_speed_of_a_polycrystal_in_km/s": 2.88, "Debye_mean_of_the_sound_speeds_in_km/s": 3.19, "highest_sound_speed_in_any_direction_in_km/s": 6.4, "lowest_sound_speed_in_any_direction_in_km/s": 1.92, "acoustic_impedance_of_a_polycrystal_in_MRayl": 22.3, "Debye_temperature_from_the_elastic_constants_in_K": 415, "least_lattice_thermal_conductivity_at_300_K_by_Cahill's_model_in_W/(m_K)": 1.05, "lattice_thermal_conductivity_at_300_K_by_Slack's_formula_in_W/(m_K)": 2.4}, "structure": {"origin_choice": 2, "cell": {"a": 5.185, "c": 10.765}, "sites": [["Li", "4a", 0, 0.25, 0.125], ["Y", "4b", 0, 0.25, 0.625], ["F", "16f", 0.1648, 0.0308, 0.794]], "relaxed_in": "rev-vdW-DF2", "starting_structure": "a measured one from the Crystallography Open Database"}, "notes_on_the_results": {"notes": ["Sound, from the elastic constants by VASP's rev-vdW-DF2: in a polycrystal 5.66 km/s lengthwise and 2.88 in shear, from a bulk modulus of 82.7 GPa, a shear modulus of 32.6 GPa and a density of 3.94 g/cm³. Its acoustic impedance is 22.3 MRayl.", "The three waves' speeds in km/s are 5.52, 3.19 and 2.34 along a; 6.40, 3.19 and 3.19 along c. Over all directions they range from 1.92 to 6.40.", "Debye temperature: 415 K, from a mean speed of 3.19 km/s, which is over the single crystal's directions and weights the slowest waves most.", "Cahill's model gives 1.05 W/(m K) at 300 K for the conductivity that its lattice would have as a glass, which is roughly the least that it could have.", "Slack's formula gives 2.4 W/(m K) at 300 K, for 12 atoms in the primitive cell and a Grüneisen parameter of 1.94, which is only guessed from Poisson's ratio, 0.33. No scattering of phonons was calculated."]}, "run_times": {"this_calculation": ["The learned potential PET-OMat, finite-difference Hessian to precondition DFT's relaxation, 5 runs (12 atoms): 10 to 13 s each on 4 vCPUs (AMD EPYC), summing to 58 s.", "VASP, rev-vdW-DF2 relaxation in a fixed cell for the elastic constants, 5 runs (12 atoms, 128 k-points): from 57 s (2 steps) to 14 min (8 steps) on 16 vCPUs, summing to 39 min.", "Together these used 10 vCPU-hours."]}}